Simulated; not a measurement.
{"formula": "Li2UPuF8", "space_group": "I-4", "property": "refractive index and optical absorption", "method": {"name": "r²SCAN+U by independent particles, moved to HSE06's gap, without excitons, local fields, phonons or spin–orbit coupling", "program": "dft", "known_error": "We have no test on magnets, and in our tests on 54 other crystals with direct gaps over 1.2 eV, it missed the refractive index measured below the gap by 3% on average."}, "notes": ["Spin–orbit coupling, which is left out, splits a partly filled f shell, and may change the gap and this spectrum markedly.", "The onsets share the error of HSE06's gap. We have no test on such magnets, and in our tests on four magnetic dioxides of actinides HSE06 missed the measured gap by 0.3 eV on average.", "The remaining notes are on the crystal's structure and ground state.", "A partly filled 5f shell has several states in r²SCAN, and a calculation can end in one that is up to 0.1 eV per atom above the lowest, with another gap and another ranking of the magnetic orders.", "The ground state's moments on uranium and plutonium are the spins alone, without the orbital moments that spin–orbit coupling brings. The real moments on uranium and plutonium, and their order, may be quite different, or they may vanish.", "r²SCAN puts the filled 5f levels of plutonium too high and the empty ones too low, so the real gap may be much wider than r²SCAN's, as it was by 1.5 to 2 eV in our tests of three dioxides.", "r²SCAN+U can choose the wrong magnetic order, or give one to a crystal that really has none."], "caution": "Some of these results are doubtful; see the notes after them.", "structure": {"cell": {"a": 5.288, "c": 11.53}, "sites": [["Li", "2a", 0, 0, 0], ["Li", "2c", 0, 0.5, 0.25], ["U", "2b", 0, 0, 0.5], ["Pu", "2d", 0, 0.5, 0.75], ["F", "8g", 0.1575, 0.2291, 0.3305], ["F", "8g", 0.154, 0.7305, 0.9177]], "relaxed_in": "r²SCAN+U (U = 1 eV on uranium)", "starting_structure": "a calculated one from the Alexandria database"}, "values": {"refractive_index_at_long_wavelengths": 1.66, "electronic_permittivity": 2.74, "refractive_index_at_589_nm": 1.42, "refractive_index_at_589_nm_by_polarisation": {"across c": 1.46, "along c": 1.33}, "birefringence_at_long_wavelengths": 0.176, "birefringence_at_589_nm": 0.413, "abbe_number": null, "onset_of_direct_absorption_at_1_per_μm_eV": 1.62, "onset_above_band_gap_eV": 0.0, "onset_of_direct_absorption_at_10_per_μm_eV": 1.62, "direct_absorption_at_589_nm_per_μm": 0, "efficiency_of_an_ideal_solar_cell_0.5_μm_thick_by_direct_absorption_percent": 13.2}, "ground_state": {"method": "r²SCAN+U", "program": "dft", "energy_above_hull_meV_per_atom": 47, "magnetic_order": "antiferromagnetic"}, "notes_on_the_results": {"notes": ["Every transition is moved up by 1.38 eV, which makes the least direct gap 1.62 eV, as in HSE06. That is also its band gap.", "The transition across r²SCAN+U's least direct gap is forbidden or nearly so: its Kane energy 2|p|²/m is under 0.01 eV. No transition at that point up to 3.0 eV higher has a mean Kane energy of 1 eV. But absorption is strong just above that gap, so the transition across the least direct gap doesn't describe the edge.", "Up to 9 eV, the mean ε₂, smoothed by 0.1 eV, has peaks of 0.60 at 4.8 eV, 0.42 at 5.6 eV and 0.58 at 6.6 eV.", "The mean index rises by 0.5613 from 656 to 486 nm, for an Abbe number of 0.8, which doesn't count, since the crystal absorbs at or near those wavelengths.", "Sunlight (AM1.5G) offers 24.9 mA/cm² above the band gap of 1.62 eV, of which a film 500 nm thick on a mirror, with no reflection at its front, absorbs 11.0. With only the radiative loss of a perfect absorber with that gap, a film's efficiency would be 13.2%. That is as uncertain as the absorption near the edge.", "The shift exceeds the gap that it corrects, so the strength of the absorption near the edge is uncertain. Where that absorption is strong, the index is uncertain too, even at long wavelengths. In a magnet one shift for all transitions is crude, and those within an ion's own shell, which colour many such crystals, are missing. Its magnetic order, with its orbitals, has less symmetry than the given structure, and so adds to any difference between polarisations. Domains, or warmth, would average that part out. With uranium and Pu, spin–orbit coupling could lower the edge by anything from almost nothing to about 1.2 eV, and no value from this spectrum is corrected for that. If p, d or f levels of uranium and Pu form a band edge, spin–orbit coupling mixes them, which can brighten a weak or forbidden transition, though not one that parity forbids. r²SCAN+U misplaces the f levels of uranium and Pu, so the transitions from or to them are unreliable.", "The order of its spins splits polarisations that the given structure makes alike, so the spread of the onsets is unsure, and the birefringence may owe something to that order.", "The remaining notes are on the crystal's structure and ground state.", "An order of the f orbitals shifts atoms by up to 0.03 Å, which is averaged out in the structure that is given."]}, "run_times": {"this_property": ["HSE06 single point with band energies, 2 runs (24 atoms, 24 k-points, bands at 4 k-points, spin-polarised): 26 to 31 min each on 16 vCPUs.", "PBEsol+U single point, 2 runs (24 atoms, 12 k-points, spin-polarised): 52 s to 4.2 min each on 4 vCPUs (Intel Xeon).", "PBEsol+U search for the lowest filling of the orbitals (24 atoms, 12 k-points, spin-polarised, light settings): 8.9 min on 4 vCPUs (Intel Xeon).", "r²SCAN+U single point with independent-particle optics, with its SCF unconverged, 2 runs (24 atoms, 140 k-points, spin-polarised): 4.6 min (1 k-point for the optics, 76 empty bands) and 15 min (119 empty bands) on 16 vCPUs.", "r²SCAN+U single point with independent-particle optics, 2 runs (24 atoms, 140 k-points, spin-polarised): 16 min (1 k-point for the optics, 76 empty bands) and 52 min (119 empty bands, k·p interpolation between the k-points) on 16 vCPUs (Intel Xeon).", "Together these used 39 vCPU-hours."]}}